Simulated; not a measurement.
{"formula": "RbUGeO5", "space_group": "C2/c", "property": "band gap", "method": {"name": "HSE06, without phonons or spin–orbit coupling", "program": "dft", "known_error": "We have no test on such magnets, and in our tests on four magnetic dioxides of actinides HSE06 missed the measured gap by 0.3 eV on average."}, "notes": ["Spin–orbit coupling, which is left out, splits a partly filled f shell, and may change this gap markedly.", "Coordinates of k are in the reciprocal axes of the conventional cell.", "The remaining notes are on the crystal's structure and ground state.", "The ground state's moments on uranium are the spins alone, without the orbital moments that spin–orbit coupling brings. The real moments on uranium, and their order, may be quite different, or they may vanish.", "r²SCAN+U can choose the wrong magnetic order, or give one to a crystal that really has none."], "values": {"band_gap_eV": 3.86, "gap_type": "direct", "valence_top_at": "zone-boundary point k = (0.5, 0.5, 0)", "conduction_bottom_at": "zone-boundary point k = (0.5, 0.5, 0)", "least_direct_gap_eV": 3.86, "band_gap_with_spin_orbit_eV": null, "sizes_of_the_largest_moments_within_atomic_spheres_μB": {"U": 0.87}}, "structure": {"cell": {"a": 7.438, "b": 9.825, "c": 8.009, "beta": 115.47}, "sites": [["Rb", "4e", 0, 0.3344, 0.25], ["U", "4a", 0, 0, 0], ["Ge", "4e", 0, 0.6895, 0.25], ["O", "4e", 0, 0.0593, 0.25], ["O", "8f", 0.0816, 0.2052, 0.617], ["O", "8f", 0.1955, 0.4187, 0.8923]], "relaxed_in": "r²SCAN+U (U = 1 eV on uranium)", "starting_structure": "a calculated one from the Alexandria database"}, "ground_state": {"method": "r²SCAN+U", "program": "dft", "energy_above_hull_meV_per_atom": 32, "band_gap_eV": 2.44, "band_gap_with_spin_orbit_eV": 2.19, "magnetic_order": "antiferromagnetic"}, "notes_on_the_results": {"notes": ["The valence bands are as high at Γ, to within 0.01 eV.", "HSE06 with spin–orbit coupling isn't set up here for magnets. The change that the coupling makes in r²SCAN+U would leave a gap of 3.60 eV, but what it does to this partly filled shell there needn't hold in HSE06."]}, "run_times": {"this_property": ["HSE06 single point with band energies, 2 runs (16 atoms, 30 k-points, spin-polarised): 2.9 min (bands at 5 k-points) and 3.0 min (bands at 7 k-points) on 16 vCPUs (AMD EPYC).", "PBEsol+U single point, 2 runs (16 atoms, 12 k-points, spin-polarised): 14 to 29 s each on 4 vCPUs (Intel Xeon).", "PBEsol+U search for the lowest filling of the orbitals (16 atoms, 12 k-points, spin-polarised, light settings): 77 s on 4 vCPUs (Intel Xeon).", "Together these used 1.7 vCPU-hours."]}}